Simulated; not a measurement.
{"formula": "Ho2Ti3Si4", "space_group": "P4_12_12", "property": "optical response and colour of a metal", "method": {"name": "r²SCAN", "program": "our DFT code", "known_error": "In our tests on 21 metals, its reflectance near 633 nm missed the measured one by 4 percentage points in the median, but by 19 to 28 in copper, TiN and AuAl₂, and in an earlier test by 38 in VN."}, "notes": ["The spectrum is that of independent particles, without local fields or spin–orbit coupling. The free electrons' damping isn't calculated, but taken as 0.1 eV. The transitions between bands are smeared by 0.1 eV, and their lifetimes, which would smooth peaks and dips, are left out.", "A reflectance is a flat surface's at normal incidence, and the colour is that of its mirror reflection in daylight. They and ε are means over polarisations. The film is free-standing and has that mean ε, and the sunlight is AM1.5G. The sphere is far smaller than the wavelength, and a value for a range is a mean over photon energy.", "These are the figures of the magnetic order that is given, and can change much with that order. The plasma energy and colour can be far off if the moments are false. The 4f electrons of Ho are held in the core, so every transition from or to them is missing.", "The lowest plasmon is taken as the first energy at which ε₁ rises through zero with an ε₂ under 2, or under 5 if that zero is sharp. The strongest peak of energy loss can lie far higher. Over 8 eV ε₁ often grazes zero, so the plasmon can be many eV wide, and another zero could have counted. Its energy hasn't been tested against measurement.", "The remaining notes are on the crystal's structure and ground state.", "Ho is calculated as trivalent, with its 4f electrons held in the core, so their moment and levels are left out. Its PAW file is pslibrary's, regenerated with an added f projector that was set by agreement with VASP.", "r²SCAN can give a metal moments that are too large, or that the real one lacks, and can choose the wrong order."], "values": {"unscreened_plasma_energy_of_free_electrons_eV": 1.73, "least_unscreened_plasma_energy_over_polarisations_eV": 1.32, "polarisation_of_plasmon_and_onset": "across c", "lowest_plasmon_eV": 17.18, "interband_onset_eV": null, "reflectance_percent": {"450 nm": 44, "550 nm": 47, "633 nm": 47, "650 nm": 47}, "permittivity_at_633_nm": {"ε1": 4.8, "ε2": 17}, "interband_ε2": {"0.5 eV": 68, "0.75 eV": 42, "1 eV": 25, "1.25 eV": 18, "1.5 eV": 19, "2 eV": 17, "3 eV": 13, "5 eV": 11}, "colour_CIELAB": {"L*": 74, "a*": -1, "b*": 3, "C*": 3}, "sunlight_absorbed_by_an_opaque_piece_percent": 50, "daylight_through_a_10_nm_film_percent": 27, "width_of_hyperbolic_range_eV": 0.0, "absorption_of_a_small_sphere_in_water_um2_per_um3": {"400 to 700 nm": 15, "700 to 1350 nm": 6.3}, "mean_interband_ε2_from_800_to_2500_nm": 31}, "structure": {"cell": {"a": 7.027, "c": 12.892}, "sites": [["Ho", "8b", 0.0005, 0.3407, 0.0338], ["Ti", "4a", 0.6719, 0.6719, 0], ["Ti", "8b", 0.008, 0.1527, 0.6241], ["Si", "8b", 0.0474, 0.7092, 0.9358], ["Si", "8b", 0.1305, 0.2043, 0.8167]], "relaxed_in": "r²SCAN", "starting_structure": "a measured one from the Crystallography Open Database"}, "ground_state": {"method": "r²SCAN", "program": "our DFT code", "energy_above_hull_meV_per_atom": 0, "magnetic_order_without_4f_moments": "ferromagnetic"}, "notes_on_the_results": {"notes": ["The free electrons' plasma energy is 1.73 eV (1.9 across c and 1.3 along c). The plasmon is given for light polarised across c, where the crystal conducts best. That polarisation's ε₁ first rises through zero at 1.10 eV, but with an ε₂ of 20 that is too damped to count as a plasmon. The lowest zero that is sharp, or has little loss, is the plasmon at 17.18 eV.", "For light polarised across c, the ε₂ of the transitions between bands is already over 1 at 0.3 eV, the lowest energy that is looked at, so no onset is given. A clear window, in which it stays under 1 just above the plasmon, is looked for only where the plasmon lies under 5 eV.", "The absorption of a small sphere of it in water has no strong, clear peak between 0.5 and 5 eV, but rises to 41 μm² per μm³ by 5 eV. The sphere's plasmon needs ε₁ near −3.5 and a small ε₂.", "From 0.3 eV, the lowest energy that is looked at, to 0.59 eV, ε₁ is negative for one polarisation and positive for another, and that is the widest of several such stretches. But to count as hyperbolic it has to be larger in size than ε₂ in both, and no such range is 0.05 eV wide. Within that stretch it comes nearest at 0.55 eV, where ε is −4.0 + 59i across c and 5.0 + 74i along c."]}, "run_times": {"this_property": ["Our DFT code, r²SCAN single point with independent-particle optics (36 atoms, 150 k-points, 286 empty bands, k·p interpolation between the k-points, spin-polarised): 3.6 h on 16 vCPUs (AMD EPYC)."]}}